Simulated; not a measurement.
{"series": "Loss of an alkene from OEt in MMe2(OEt), in the gas", "what_changes": "the central atom, M", "about": "These values are gathered from the members' own records, and the series may have further members that aren't given here. A pair of members is compared in the methods that have both. The methods disagree on it if two put it in opposite orders, each by more than any stated margin, and it's otherwise too close to tell if one is within that margin. Signs are counted likewise. A percentage is null where the mean size is within the margin. Agreement between methods doesn't show that they're right.", "quantities": [{"quantity": "the reaction's enthalpy at 298 K, in kJ/mol", "methods_and_checks": ["Single points, in Gaussian bases, on PBE0-D3(BJ) structures, with shared vibrational and spin–orbit terms. CCSD(T) is in a triple-zeta basis, with MP2's correction to quadruple zeta. A member may never have been made. The check that follows covers only the members that are marked as within it. On 16 measured enthalpies of reductive elimination (of H2, CH4, SiH4 or a halogen, mostly from groups 13 and 14), ωB97M-V is off by a mean of 11 kJ/mol (3.7%), and passes the marks that were set beforehand."], "members": [{"member": "BMe2(OEt)", "ωB97M-V": 58.6, "PBE0-D3(BJ)": 69.7, "r²SCAN-D4": 64.3, "ωB97M(2)": 60.0, "CCSD(T)": 53.9}, {"member": "AlMe2(OEt)", "ωB97M-V": 51.9, "PBE0-D3(BJ)": 65.0, "r²SCAN-D4": 58.2, "ωB97M(2)": 52.5, "CCSD(T)": 46.3}, {"member": "GaMe2(OEt)", "ωB97M-V": 53.5, "PBE0-D3(BJ)": 66.0, "r²SCAN-D4": 60.4, "ωB97M(2)": 54.8, "CCSD(T)": 49.2}], "agreement": {"margin": 4.0, "all methods": {"on_each_member's_sign": {"agree": 3, "disagree": 0}, "on_each_pair's_order": {"agree": 1, "disagree": 0, "too_close_to_tell": 2}}, "PBE0-D3(BJ) against ωB97M-V": {"on_each_member's_sign": {"agree": 3, "disagree": 0}, "on_each_pair's_order": {"agree": 1, "disagree": 0, "too_close_to_tell": 2}, "mean_difference": 12.2, "mean_absolute_difference_as_percent_of_the_mean_size": 22.4, "mean_absolute_difference_in_changes_between_members_as_percent_of_their_mean_size": 29.9}, "r²SCAN-D4 against ωB97M-V": {"on_each_member's_sign": {"agree": 3, "disagree": 0}, "on_each_pair's_order": {"agree": 1, "disagree": 0, "too_close_to_tell": 2}, "mean_difference": 6.3, "mean_absolute_difference_as_percent_of_the_mean_size": 11.5, "mean_absolute_difference_in_changes_between_members_as_percent_of_their_mean_size": 17.9}, "ωB97M(2) against ωB97M-V": {"on_each_member's_sign": {"agree": 3, "disagree": 0}, "on_each_pair's_order": {"agree": 2, "disagree": 0, "too_close_to_tell": 1}, "mean_difference": 1.1, "mean_absolute_difference_as_percent_of_the_mean_size": 2.0, "mean_absolute_difference_in_changes_between_members_as_percent_of_their_mean_size": 11.9}, "CCSD(T) against ωB97M-V": {"on_each_member's_sign": {"agree": 3, "disagree": 0}, "on_each_pair's_order": {"agree": 2, "disagree": 0, "too_close_to_tell": 1}, "mean_difference": -4.87, "mean_absolute_difference_as_percent_of_the_mean_size": 8.9, "mean_absolute_difference_in_changes_between_members_as_percent_of_their_mean_size": 19.4}}}, {"quantity": "the saddle point's enthalpy over the separate reactants at 298 K, in kJ/mol", "methods_and_checks": ["Single points, in Gaussian bases, on PBE0-D3(BJ) structures, with shared vibrational and spin–orbit terms. CCSD(T) is in a triple-zeta basis, with MP2's correction to quadruple zeta. A member may never have been made. The check that follows covers only the members that are marked as within it. A check on 9 measured activation energies (of β-hydride elimination from alkyls of B, Al and Ga, and of the decay of SiH4, Si2H6 and GeH4) missed its marks, as only 5 gave a saddle in PBE0. With ωB97M-V added for such saddles, 9 of the same cases give one, and ωB97M-V is off by a mean of 10 kJ/mol (6.3%), and most on Si2H6, whose saddle lies under its products. Its changes between like molecules are 83% off, and too few are clear for a verdict."], "members": [{"member": "BMe2(OEt)", "ωB97M-V": 267.9, "PBE0-D3(BJ)": 262.3, "r²SCAN-D4": 244.9, "ωB97M(2)": 269.8, "CCSD(T)": 271.1}, {"member": "AlMe2(OEt)", "ωB97M-V": 267.2, "PBE0-D3(BJ)": 264.3, "r²SCAN-D4": 251.4, "ωB97M(2)": 268.8, "CCSD(T)": 271.4}, {"member": "GaMe2(OEt)", "ωB97M-V": 260.6, "PBE0-D3(BJ)": 255.6, "r²SCAN-D4": 246.5, "ωB97M(2)": 262.9, "CCSD(T)": 264.5}], "agreement": {"margin": 4.0, "all methods": {"on_each_member's_sign": {"agree": 3, "disagree": 0}, "on_each_pair's_order": {"agree": 1, "disagree": 0, "too_close_to_tell": 2}}, "PBE0-D3(BJ) against ωB97M-V": {"on_each_member's_sign": {"agree": 3, "disagree": 0}, "on_each_pair's_order": {"agree": 2, "disagree": 0, "too_close_to_tell": 1}, "mean_difference": -4.5, "mean_absolute_difference_as_percent_of_the_mean_size": 1.7, "mean_absolute_difference_in_changes_between_members_as_percent_of_their_mean_size": 37.0}, "r²SCAN-D4 against ωB97M-V": {"on_each_member's_sign": {"agree": 3, "disagree": 0}, "on_each_pair's_order": {"agree": 1, "disagree": 0, "too_close_to_tell": 2}, "mean_difference": -17.6, "mean_absolute_difference_as_percent_of_the_mean_size": 6.6, "mean_absolute_difference_in_changes_between_members_as_percent_of_their_mean_size": 121.9}, "ωB97M(2) against ωB97M-V": {"on_each_member's_sign": {"agree": 3, "disagree": 0}, "on_each_pair's_order": {"agree": 2, "disagree": 0, "too_close_to_tell": 1}, "mean_difference": 1.93, "mean_absolute_difference_as_percent_of_the_mean_size": 0.7, "mean_absolute_difference_in_changes_between_members_as_percent_of_their_mean_size": 9.6}, "CCSD(T) against ωB97M-V": {"on_each_member's_sign": {"agree": 3, "disagree": 0}, "on_each_pair's_order": {"agree": 2, "disagree": 0, "too_close_to_tell": 1}, "mean_difference": 3.77, "mean_absolute_difference_as_percent_of_the_mean_size": 1.4, "mean_absolute_difference_in_changes_between_members_as_percent_of_their_mean_size": 13.7}}}]}